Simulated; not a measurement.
{"formula": "Ba6Ca2Ru3TaO18", "space_group": "Cm", "property": "magnetic ground state among collinear orders", "method": {"name": "r²SCAN", "program": "dft", "known_error": "On insulators without a U in our tests, it told rightly whether a magnet has a net moment or is an antiferromagnet in 124 of 135, missed measured ordered moments by 0.4 μB on average, and gave an order to 9 of 22 that really have none."}, "notes": ["The moments are spins alone, and a site's is that within a sphere whose radius is about 0.4 of its atom's shortest bond. That holds only a third to three quarters of a 4d or 5d ion's spin.", "A label such as Ru2 counts that element's sites, in the structure's order.", "The values with spin–orbit coupling rest on a further run, with no atom moved and the spins started along c. All the others leave it out.", "The magnetic orders were compared without spin–orbit coupling, which is strong on Ru, and can change which is lowest."], "caution": "Some of these results are doubtful; see the notes after them.", "structure": {"cell": {"a": 10.288, "b": 5.931, "c": 14.692, "beta": 91.18}, "sites": [["Ba", "2a", 0, 0, 0], ["Ba", "2a", 0.0059, 0, 0.6961], ["Ba", "2a", 0.3299, 0, 0.5013], ["Ba", "2a", 0.3372, 0, 0.1903], ["Ba", "2a", 0.6626, 0, 0.3378], ["Ba", "2a", 0.6723, 0, 0.8434], ["Ca", "2a", 0.6689, 0, 0.0904], ["Ca", "2a", 0.6687, 0, 0.5929], ["Ru", "2a", 0.0071, 0, 0.2463], ["Ru", "2a", 0.3301, 0, 0.9331], ["Ru", "2a", 0.3441, 0, 0.7501], ["Ta", "2a", 0.9926, 0, 0.4369], ["O", "2a", 0.1484, 0, 0.3483], ["O", "2a", 0.1878, 0, 0.8324], ["O", "2a", 0.4775, 0, 0.0105], ["O", "2a", 0.5065, 0, 0.6928], ["O", "2a", 0.8231, 0, 0.486], ["O", "2a", 0.861, 0, 0.1671], ["O", "4b", 0.0615, 0.2399, 0.5073], ["O", "4b", 0.0932, 0.2325, 0.1833], ["O", "4b", 0.2448, 0.2333, 0.9951], ["O", "4b", 0.2745, 0.2317, 0.6755], ["O", "4b", 0.4115, 0.2257, 0.8453], ["O", "4b", 0.4261, 0.2756, 0.3328]], "relaxed_in": "r²SCAN", "starting_structure": "a calculated one from the Materials Project"}, "values": {"magnetic_order": "antiferromagnetic", "kind_of_order_is_decided_in_this_method": true, "net_moment_μB_per_formula_unit": 0.0, "site_moments_μB": {"Ru2": [1.41, -1.41], "Ru3": [1.44, -1.44], "Ru1": [1.45, -1.45], "O9": [0.19, -0.19], "O3": [0.19, -0.19], "O10": [0.18, -0.18], "O4": [0.18, -0.18], "O12": [0.07, -0.07], "O1": [0.04, -0.04], "O8": [0.18, -0.18], "O6": [0.18, -0.18]}, "with_spin_orbit": {"sizes_of_spin_moments_μB": {"Ru": 1.43, "O": {"from": 0.0, "to": 0.19}}}, "without_it_on_the_same_k_points": {"sizes_of_spin_moments_μB": {"Ru": 1.43, "O": {"from": 0.0, "to": 0.19}}}, "list_of_orders": [{"order": "the ground state's order (spins opposed in all of the Ru–Ru pairs at 2.73 Å, 2/3 at 5.74 Å and 2/3 at 8.17 Å)", "energy_meV_per_magnetic_atom": -48}, {"order": "spins opposed in all of the Ru–Ru pairs at 2.73 Å, 2/3 at 5.74 Å and 1/3 at 8.17 Å", "energy_meV_per_magnetic_atom": -48}, {"order": "spins opposed in all of the Ru–Ru pairs at 2.73 Å, all at 5.74 Å and all at 8.17 Å", "energy_meV_per_magnetic_atom": -46}, {"order": "spins opposed in all of the Ru–Ru pairs at 2.73 Å, all at 5.74 Å and none at 8.17 Å", "energy_meV_per_magnetic_atom": -46}, {"order": "parallel spins", "energy_meV_per_magnetic_atom": 0}]}, "ground_state": {"method": "r²SCAN", "program": "dft", "energy_above_hull_meV_per_atom": 10}, "notes_on_the_results": {"notes": ["By their coarse meshes of k-points, the list's energies can be several meV off.", "The crystal's relaxation began in space group P3m1 with 30 atoms in the primitive cell, and didn't keep that symmetry.", "Spins are opposed in all of the Ru2–Ru3 pairs at 2.69 Å.", "This is the lowest state found from 17 collinear starts. The list's distances and energies, per Ru, are from rougher runs with fewer k-points, on the structure to which parallel spins first relaxed. With the two compared states relaxed and with the full k-points, this state lies 49 meV per Ru below parallel spins. The list leaves out further states, from −41 up.", "Parallel spins gain 11.6 meV per Ru by a distortion that changes the crystal's symmetry, to which an opposed order led, and the comparison allows for that.", "Without a U, the gap in r²SCAN of a compound with moments on an open d shell can be several times too narrow."]}}